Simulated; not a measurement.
{"material": "amorphous Sn₃₄Al₃₂In₂₀Ga₁₄ oxide", "nominal_atomic_percent": {"Al": 11.99, "Ga": 5.24, "In": 7.49, "O": 62.55, "Sn": 12.73}, "how_its_cells_were_made": "The learned potential PET-MAD-S 1.6 cooled 6 melts of about 99 atoms (starting temperature 3300 to 3800 K) at 73 to 85 K/ps, with its pressure corrected to DFT's, to 45% of their starting temperature, and then to 300 K in a few ps. VASP, in r²SCAN+rVV10 without spin, then relaxed each glass's atoms and volume at 0 K. Springs kept the hot anions from pairing. So fast a quench leaves more disorder than a real glass has, and the composition may really crystallise or unmix.", "cell": "Number 3 of 6. One cell's values scatter about the glass's.", "atoms_in_the_cell": {"Al": 12, "Ga": 5, "In": 7, "O": 62, "Sn": 13}, "structure": {"method": "A learned potential's quench, last relaxed in r²SCAN+rVV10 by our DFT code.", "cubic_cell_side_angstrom": 10.613, "positions_angstrom": {"Al": [[10.59, 3.34, 0.57], [4.5, 0.01, 8.06], [6.44, 8.7, 10.23], [5.09, 6.5, 0.59], [1.13, 9.4, 5.67], [5.09, 3.05, 3.81], [5.67, 0.78, 0.04], [5.16, 9.23, 2.53], [8.78, 7.94, 1.8], [8.72, 4.14, 8.62], [0.78, 9.67, 2.28], [2.46, 6.99, 6.91]], "Ga": [[4.62, 7.91, 8.25], [1.18, 8.83, 8.99], [10.08, 1.61, 7.55], [7.88, 2.38, 3.88], [0.74, 7.0, 0.68]], "In": [[9.96, 4.87, 3.06], [8.58, 6.78, 9.39], [6.7, 1.84, 7.01], [9.15, 0.09, 0.1], [3.41, 1.24, 2.17], [1.86, 1.2, 9.97], [1.66, 4.55, 5.23]], "O": [[4.15, 6.45, 6.99], [4.27, 1.46, 4.05], [3.58, 3.68, 5.78], [1.31, 0.79, 2.43], [1.52, 8.09, 2.01], [7.72, 8.42, 8.45], [8.93, 5.59, 7.61], [1.83, 5.75, 10.49], [7.89, 7.85, 0.35], [5.64, 7.06, 9.55], [6.41, 2.53, 0.03], [5.11, 0.15, 1.62], [3.81, 3.29, 2.46], [3.92, 1.62, 10.61], [8.11, 5.34, 3.94], [10.28, 0.51, 6.08], [0.39, 8.86, 7.25], [9.62, 2.93, 4.12], [9.74, 9.43, 1.65], [0.89, 4.04, 1.99], [10.55, 7.61, 9.73], [1.0, 2.56, 7.84], [9.04, 3.67, 1.47], [10.41, 1.66, 0.11], [5.49, 8.22, 1.15], [4.99, 9.52, 9.37], [7.75, 8.03, 3.22], [2.36, 0.07, 5.66], [3.46, 9.48, 3.3], [3.27, 3.47, 8.29], [6.68, 6.31, 5.84], [8.65, 0.64, 3.63], [5.63, 1.26, 8.77], [5.98, 3.83, 7.78], [9.61, 0.16, 8.66], [1.43, 2.49, 5.11], [1.52, 5.51, 7.21], [5.98, 9.94, 4.03], [10.24, 4.24, 9.57], [7.69, 4.86, 9.86], [1.29, 9.9, 10.46], [2.27, 5.58, 3.57], [3.65, 6.46, 1.66], [2.78, 0.55, 8.22], [7.15, 10.38, 10.6], [8.58, 2.65, 7.72], [6.57, 2.69, 5.15], [2.67, 7.93, 8.39], [4.52, 4.74, 0.06], [1.82, 3.22, 10.56], [0.36, 9.7, 4.07], [7.6, 10.55, 6.33], [4.67, 9.25, 6.84], [2.14, 7.87, 5.39], [4.94, 7.63, 3.74], [5.18, 4.82, 4.27], [10.47, 5.64, 4.98], [6.41, 5.75, 1.68], [4.64, 1.14, 6.56], [6.59, 2.96, 2.7], [8.85, 8.24, 5.67], [9.88, 6.56, 1.74]], "Sn": [[1.55, 4.4, 8.9], [8.97, 9.44, 7.34], [2.78, 4.64, 1.45], [4.28, 10.32, 5.09], [5.18, 4.9, 6.3], [8.71, 6.17, 5.73], [7.86, 9.64, 4.49], [2.72, 1.98, 6.68], [6.39, 6.31, 3.65], [4.86, 3.19, 9.45], [0.13, 1.23, 4.2], [7.16, 4.02, 1.05], [2.94, 7.42, 3.38]]}}, "density": {"method": "The volume that VASP's r²SCAN+rVV10 gave after the learned potential's quench.", "known_error": "It was 4% from the measured density (root mean square) in 45 oxide glasses and dense films.", "g_per_cm3": 5.57}, "thermal_conductivity": {"method": "Calculated by the harmonic theory of Allen and Feldman, in r²SCAN+rVV10 without spin, by our plane-wave PAW DFT code. That relaxed the cell's atoms again at its volume, to 0.003 eV/Å, and found its force constants by perturbation theory, at 500 eV and Γ. They were interpolated to 4×4×4 wavevectors, with the long-ranged forces of the Born charges. A mode's diffusivity sums its couplings to the others by the heat flux, and we gave that sum's delta function a Gaussian's standard deviation of 1.2 meV, which is four spacings of the lower half of the modes. The modes have Bose–Einstein statistics, and the structure is frozen at every temperature. Anharmonicity, the long free paths of sound waves, any electrons' heat and a film's interfaces are left out.", "known_error": "It usually reads low, and it failed its check on films. For about 55 bulk oxide glasses at room temperature, it gave a median 0.8 of the measured value, and 0.65 to 1.1 for eight in ten. About a quarter of those were measured as diffusivities, which we multiplied by our own heat capacities. For 19 oxide and nitride films the median was 0.8 too, but that range was 0.5 to 1.6, and it predicted the changes between one laboratory's films no better than assuming none. In–Zn and In–Ga–Zn oxides read 0.45 to 0.75, and no oxide of Hf or Zr could be checked. Other temperatures are nearly unchecked, and the cold values can be much lower still, as Si₃N₄'s was at 100 K.", "cautions": ["Some of these results are doubtful; see the notes after them."], "at_300_k_w_per_m_k": 0.846, "along_x_y_and_z_at_300_k_w_per_m_k": [0.83, 0.81, 0.897], "by_temperature_w_per_m_k": {"100 K": 0.428, "150 K": 0.586, "200 K": 0.702, "250 K": 0.785, "300 K": 0.846, "400 K": 0.923, "500 K": 0.966, "600 K": 0.993}, "notes_on_the_results": {"cautions": ["In this cell, some interpolated modes away from Γ are imaginary, and are left out."]}}, "dielectric_response": {"method": "Perturbation theory in r²SCAN+rVV10 by our DFT code, on a shifted 2×2×2 mesh, with the ions' part from the harmonic modes at Γ. One soft mode can dominate that part in a cell.", "known_error": "These weren't themselves checked against measurements. In 356 oxide cells both constants were a median 2% above those of a method in VASP, whose static constant erred by about 25% against measured oxides. That one was 1.6 to 1.8 times too high for five of nine films with much La or Zr, and only 0.4 to 0.6 of the four highest measured constants, those of Nb₂O₅, SrTa₂O₆, LaLuO₃ and a bismuth borate.", "electronic_dielectric_constant": 3.77, "static_dielectric_constant": 12.0, "mean_born_charges_e": {"Al": 2.93, "Ga": 2.93, "In": 3.25, "O": -2.02, "Sn": 4.04}}, "run_times": ["r²SCAN+rVV10 relaxation, perturbation theory with a field and Allen–Feldman sums in our DFT code (99 atoms): 461 s on 16 vCPUs (AMD EPYC)."]}